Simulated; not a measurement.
{"formula": "Cs2MgCdBi2", "space_group": "P-4m2", "property": "orbital make-up of the electronic states", "method": {"name": "r²SCAN+rVV10, with Löwdin's projections of the states", "program": "our DFT code", "known_error": "In our tests on 61 crystals, our DFT code and VASP agreed within 0.05 eV on a centre and 1 point on a share nine times in ten, but another choice of orbitals often changes a share by 10 to 60% of itself, and typically moves a centre by 0.1 eV, or by 0.3 for an early metal's d and 0.7 for a metal's p."}, "notes": ["Our DFT code projects the states on free atoms' orbitals, made orthogonal by Löwdin's method, and our own script averages over energy, so counts and shares are approximate.", "A shell's centre is the mean energy of the middle 80% of its filled states, over all its element's atoms, and its marks are the means around their 10% and 90% points. Its count includes its share of the bonds, so a formally empty shell has one too.", "In our tests against measurement (in arXiv:1505.05245 and arXiv:2007.11150), r²SCAN put the d states of Zn and Cd 1.6 to 3.2 eV too high.", "Energies are from the valence-band top, and states are counted down to −17 eV. A shell may have gaps between its marks, so its centre is a mean and needn't be a level. Weight in a distant band can pull a mark far out, and the centre too.", "The shares of the highest filled and the lowest empty state are means over any states that are degenerate with them. Those within 0.3 eV can differ, since a flatter band nearby can outweigh that state.", "The empty d shell of Cs isn't projected on, so the other atoms' shares take in part of that weight.", "These states are calculated without spin–orbit coupling, which would split Bi 6p and Cs 5p, and could mix or swap the make-up of the band edges.", "The remaining notes are on the crystal's structure and ground state.", "Without spin–orbit coupling, the gap in r²SCAN+rVV10 of a compound of Pb, Bi or Po can be far wider than the real one, as it is in PbTe and Bi₂Te₃.", "With spin–orbit coupling a gap in r²SCAN+rVV10 is usually too narrow, so it needn't be nearer the real one than the gap without."], "caution": "Some of these results are doubtful; see the notes after them.", "values": {"filled_shells": {"Cs 5p": {"electrons_per_atom": 6.0, "centre_eV": -9.85, "lower_mark_eV": -10.3, "upper_mark_eV": -9.6}, "Cd 4d": {"electrons_per_atom": 10.0, "centre_eV": -8.82, "lower_mark_eV": -9.1, "upper_mark_eV": -8.6}, "Bi 6s": {"electrons_per_atom": 1.8, "centre_eV": -10.43, "lower_mark_eV": -11.1, "upper_mark_eV": -7.7}, "Bi 6p": {"electrons_per_atom": 4.7, "centre_eV": -1.68, "lower_mark_eV": -3.8, "upper_mark_eV": -0.6}}, "shares_within_0.3_eV_of_the_valence_band_top_percent": {"Bi 6p": 93, "Cd 4d": 1, "the rest": 6}, "shares_within_0.3_eV_of_the_conduction_band_bottom_percent": {"Bi 6p": 9, "Bi 6s": 2, "the rest": 88}, "shares_of_the_highest_filled_state_percent": {"Bi 6p": 95, "Cd 4d": 1, "the rest": 4}, "shares_of_the_lowest_empty_state_percent": {"Bi 6p": 6, "Bi 6s": 6, "the rest": 88}}, "structure": {"cell": {"a": 4.995, "c": 9.039}, "sites": [["Cs", "2g", 0, 0.5, 0.352], ["Mg", "1a", 0, 0, 0], ["Cd", "1b", 0.5, 0.5, 0], ["Bi", "2g", 0, 0.5, 0.8115]], "relaxed_in": "r²SCAN+rVV10", "starting_structure": "a calculated one from the Open Quantum Materials Database"}, "ground_state": {"method": "r²SCAN+rVV10", "program": "our DFT code", "energy_above_hull_meV_per_atom": 0, "magnetic_order": "none"}, "notes_on_the_results": {"notes": ["The highest energy at which Cs 5p holds most of the states is −9.45 eV, and the next band begins 0.50 eV above that.", "The rest of the states lies in shells that aren't named, such as most elements' outer s, or in no orbital, as between the atoms. At the conduction-band bottom it is so large that the named shells are a poor description. Most metals' empty p shells aren't projected on, so their neighbours' counts and shares take in part of that weight."]}, "run_times": {"this_property": ["Our DFT code, r²SCAN+rVV10 single point with density of states (6 atoms, 144 k-points, 726-point k-mesh for the density of states): 22 s on 16 vCPUs (Intel Xeon)."]}}